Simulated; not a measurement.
{"formula": "TiH2", "space_group": "I4/mmm", "property": "plasma frequency and Fermi velocity", "method": {"name": "r²SCAN", "program": "The DFT code and BoltzTraP2 26.3.1", "known_error": "In our tests on 28 metals, its plasma frequencies missed the measured ones by 13% in the median and were mostly too high, most of all in the magnets Fe and FeSn, at 1.7 and 2.6 times the measured."}, "notes": ["BoltzTraP2 interpolated the bands from 1992 irreducible k-points. The sums over the Fermi surface are at 300 K, without spin–orbit coupling. The plasma frequency is Drude's, unscreened. All electrons are taken to have one mean free path λ, which isn't calculated. Correlations that make electrons heavier are left out."], "values": {"plasma_frequency_eV": 3.31, "rms_fermi_velocity_1e5_m_per_s": 3.32, "resistivity_times_mean_free_path_1e-16_ohm_m2": 15.5, "lowest_plasma_frequency_eV": 3.24, "highest_plasma_frequency_eV": 3.42, "resistivity_times_mean_free_path_along_best_axis_1e-16_ohm_m2": 14.4, "resistivity_times_mean_free_path_along_worst_axis_1e-16_ohm_m2": 16.2}, "structure": {"cell": {"a": 3.195, "c": 4.171}, "sites": [["Ti", "2a", 0, 0, 0], ["H", "4d", 0, 0.5, 0.25]], "relaxed_in": "r²SCAN", "starting_structure": "a measured one, of the deuterated compound, from the Crystallography Open Database"}, "ground_state": {"method": "r²SCAN", "program": "dft", "energy_above_hull_meV_per_atom": 0, "magnetic_order": "none"}, "notes_on_the_results": {"notes": ["The plasma frequency is 3.24 eV in the ab plane and 3.42 along c, with a root mean square of 3.31.", "The resistivity times λ is 16.2 × 10⁻¹⁶ Ω m² in the ab plane and 14.4 along c, with a harmonic mean of 15.5."]}, "run_times": {"this_property": ["r²SCAN single point with band energies, 5 runs (3 atoms, 2,000 k-points): from 3 s (bands at 320 k-points) to 9 s (bands at 1,992 k-points) on 4 vCPUs (AMD EPYC), summing to 28 s.", "BoltzTraP2, band interpolation and Boltzmann transport, 3 runs (3 atoms, 4 bands): from 8 s (288 irreducible k-points) to 33 s (1,992 irreducible k-points) on 4 vCPUs (Intel Xeon), summing to 49 s.", "Together these used 5.1 vCPU-minutes."]}}